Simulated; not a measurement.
{"formula": "Cs2LiAmCl6", "space_group": "Fm-3m", "property": "band gap", "method": {"name": "HSE06, without phonons or spin–orbit coupling", "program": "our DFT code", "known_error": "We have no test on such magnets, and in our tests on four magnetic dioxides of actinides HSE06 missed the measured gap by 0.3 eV on average."}, "notes": ["The least direct gap is taken within one spin.", "With americium this gap may depend on the code: in our one test, of its diiodide, VASP's was 0.4 eV narrower than our DFT code's.", "Spin–orbit coupling, which is left out, splits a partly filled f shell, and may change this gap markedly.", "The remaining notes are on the crystal's structure and ground state.", "Nearly all the compounds of Am from which the hull is built are copies of like elements' compounds, so a missing competing phase is likelier than usual.", "A partly filled 5f shell has several states in r²SCAN, and a calculation can end in one that is up to 0.1 eV per atom above the lowest, with another gap and another ranking of the magnetic orders. In our tests against measurement, r²SCAN bound trivalent americium too weakly, by about 0.8 eV for each Am atom, and tetravalent by 0.4. So it can make americium divalent where it really isn't.", "The ground state's moments on americium are the spins alone, without the orbital moments that spin–orbit coupling brings. In trivalent americium, the usual kind, the orbital moment cancels the spin, so americium may really have no moment.", "r²SCAN puts the filled 5f levels of americium too high and the empty ones too low, so the real gap may be much wider than r²SCAN's, as it was by 1.5 to 2 eV in our tests of three dioxides.", "r²SCAN+rVV10 can choose the wrong magnetic order, or give one to a crystal that really has none."], "caution": "The crystal's structure or ground state is in some doubt; see the notes after the results.", "structure": {"cell": {"a": 10.495}, "sites": [["Cs", "8c", 0.25, 0.25, 0.25], ["Li", "4a", 0, 0, 0], ["Am", "4b", 0.5, 0.5, 0.5], ["Cl", "24e", 0.2435, 0, 0]], "relaxed_in": "r²SCAN+rVV10", "starting_structure": "a guess, made by putting other elements into another crystal's structure, with its cell estimated from like compounds, by learned potentials and a fit to DFT's volumes"}, "values": {"band_gap_eV": 2.95, "gap_type": "indirect", "least_direct_gap_eV": 2.98, "least_direct_gap_at": "L", "band_gap_with_spin_orbit_eV": null}, "ground_state": {"method": "r²SCAN+rVV10", "program": "our DFT code", "energy_above_hull_meV_per_atom": 0, "band_gap_eV": 0.56, "band_gap_with_spin_orbit_eV": 0.43, "magnetic_order": "ferromagnetic", "kind_of_order_is_decided_in_this_method": false}, "notes_on_the_results": {"notes": ["Both edges belong to the majority spin.", "HSE06 with spin–orbit coupling isn't set up here for magnets. The change that the coupling makes in r²SCAN+rVV10 would leave a gap of 2.82 eV, but what it does to this partly filled shell there needn't hold in HSE06.", "The remaining notes are on the crystal's structure and ground state.", "A distortion to a lower symmetry strains the crystal by up to 0.8% and shifts atoms by up to 0.02 Å, which is averaged out in the structure that is given."]}, "run_times": {"this_property": ["Our DFT code, HSE06 single point with band energies, 2 runs (10 atoms, 3×3×3 k-mesh, bands at 3 k-points, spin-polarised): 59 s to 2.4 min each on 16 vCPUs.", "Our DFT code, PBEsol+U single point, 2 runs (10 atoms, 2×2×2 k-mesh, spin-polarised): 7 to 9 s each on 4 vCPUs (Intel Xeon).", "Our DFT code, PBEsol+U search for the lowest filling of the orbitals (10 atoms, 2×2×2 k-mesh, spin-polarised, light settings): 33 s on 4 vCPUs (Intel Xeon).", "Together these used 57 vCPU-minutes."]}}